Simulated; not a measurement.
{"formula": "YMnInS3", "space_group": "Pnma", "property": "effective masses", "method": {"name": "r²SCAN without spin–orbit coupling or phonons, as the bare bands' conductivity masses, averaged over each edge's carriers at 300 K", "program": "The DFT code and BoltzTraP2 26.3.1", "known_error": "We have no test on magnets, whose masses depend strongly on the functional."}, "notes": ["A carrier's mass is the harmonic mean over directions.", "The distance to the next band is the least at one k-point, among the states within 0.1 eV of the edge.", "The masses are averaged over magnetic domains.", "Spin–orbit coupling on its heavy atoms can change the masses markedly.", "The moments are held in their order, which a real crystal may have lost at 300 K. Another order, even of nearly the same energy, can halve or double a heavy mass.", "The remaining notes are on the crystal's structure and ground state.", "r²SCAN can choose the wrong magnetic order, or give one to a crystal that really has none."], "caution": "Some of these results are doubtful; see the notes after them.", "values": {"electron_mass_mₑ": 1.0, "electron_masses_by_direction_mₑ": {"along b": 0.62, "along c": 1.2, "along a": 2.1}, "electron_density_of_states_mass_mₑ": 1.0, "effective_density_of_conduction_states_at_300_K_per_cm3": 2.6e+19, "distance_to_the_next_conduction_band_of_its_spin_eV": 0.05, "hole_mass_mₑ": 2.4, "hole_masses_by_direction_mₑ": {"along c": 2.0, "along b": 2.1, "along a": 3.9}, "hole_density_of_states_mass_mₑ": 5.1, "effective_density_of_valence_states_at_300_K_per_cm3": 2.9e+20, "distance_to_the_next_valence_band_of_its_spin_eV": 0.0}, "structure": {"cell": {"a": 11.853, "b": 3.945, "c": 11.638}, "sites": [["Y", "4c", 0.0144, 0.25, 0.1655], ["Mn", "4c", 0.2759, 0.25, 0.8377], ["In", "4c", 0.1676, 0.25, 0.5421], ["S", "4c", 0.1051, 0.25, 0.9459], ["S", "4c", 0.2528, 0.25, 0.212], ["S", "4c", 0.4765, 0.25, 0.8287]], "relaxed_in": "r²SCAN", "starting_structure": "a calculated one from the Open Quantum Materials Database"}, "ground_state": {"method": "r²SCAN", "program": "dft", "energy_above_hull_meV_per_atom": 84, "magnetic_order": "antiferromagnetic"}, "notes_on_the_results": {"notes": ["HSE06 puts a band edge in another valley, so the masses may differ from these.", "The magnetic cell is twice as large as the crystal's primitive cell. That folds the bands, so the next band can be the same one, brought from another wavevector.", "The remaining notes are on the crystal's structure and ground state.", "Without a U, the gap in r²SCAN of a compound with moments on an open d shell can be several times too narrow."]}, "run_times": {"this_property": ["r²SCAN single point with band energies, 11 runs (48 atoms, 40 k-points, spin-polarised): from 59 s (bands at 1 k-point) to 10 min (bands at 127 k-points) on 16 vCPUs (Intel Xeon), summing to 65 min.", "BoltzTraP2, band interpolation and Boltzmann transport (48 atoms, 26 bands, 647 irreducible k-points): 18 s on 4 vCPUs (AMD EPYC).", "Together these used 17 vCPU-hours."]}}